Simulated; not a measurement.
{"material": "P4₂/mnm TaO₂(110) on I4/m Nb₅Te₄(110)", "family": "joints between two conductors", "design": {"substrate": "Nb5Te4", "film": "TaO2", "fit": 1}, "method": "One abrupt interface between two stoichiometric slabs in vacuum, at 0 K, with the film strained to the substrate. Indices are on the axes of each space group's standard setting. Each crystal was relaxed beforehand in r²SCAN+rVV10 in VASP. The learned potential PET-MAD ranked its faces and endings, and with D3 chose the arrangement, and but for magnetic metals and some other magnets set the film's thinning and inner displacements and each slab's far face, which DFT holds as they are. r²SCAN+rVV10 in our DFT code (PAW, 480 eV, dipole correction) relaxed up to 6 Å on each side of the interface, and the same atoms of each slab alone, for up to three pairs of endings. The values are those of the pair with the highest work of separation less the cost of its two cuts, which is the potential's less what the bare slabs gain in DFT.", "check_against_measurements": {"summary": "The works were compared with published values for 30 pairs. The 6 pairs of solid elements, whose values rest on estimated surface energies, were 0.27 J/m² off (root mean square), but the 24 of a metal on a carbide, nitride or boride, mostly measured as liquid drops and then raised by 28% (the median by which the solid metals' calculated surface energies exceed their liquids' measured surface tensions), were 1.3 J/m² too high on average, and their differences hardly beat predicting none (1.15 against 1.26 J/m²). The work functions of 41 faces, nearly all of elements, were 0.31 eV off, and 0.11 eV too low on average. Works between other compounds, and the distance, are unchecked. About a fifth of the library was added after this comparison: most of its magnets, ordered alloys and semimetals, every crystal of over 24 atoms, and those with Pr, Nd or a noble gas.", "properties": {"work of separation": {"bar": "missed, with an error in a change of 1.18 J/m², against a bar of 0.45 and 1.44 for predicting no change", "least_change_taken_as_resolved": "1.45 J/m²"}, "contact potential": {"bar": "missed, with an error in a change of 0.41 eV, against a bar of 0.30 and 0.82 for predicting no change", "least_change_taken_as_resolved": "0.45 eV"}}}, "warnings": ["Nothing tests how far the two crystals would react in time, or whether this interface could be grown. Other faces, endings or oxygen contents can give very different values."], "substrate": {"formula": "Nb5Te4", "space_group": "I4/m", "lattice_lengths_A": [10.336, 10.336, 3.685], "face": "(110)", "cells_in_the_ending": 1, "outer_planes_before_relaxing": "NbTe, Te at 0.9 Å, Nb at 2.0 Å, Nb at 2.5 Å", "on_the_relaxed_bare_face": "each element's outermost atom lies at a depth of 0.0 Å for Te and 0.7 Å for Nb", "bare_work_function_eV": 3.89}, "film": {"formula": "TaO2", "space_group": "P4_2/mnm", "lattice_lengths_A": [4.948, 4.948, 2.853], "face": "(110)", "cells_in_the_ending": 1, "outer_planes_before_relaxing": "O, Ta₂O₂ at 1.5 Å", "on_the_relaxed_bare_face": "each element's outermost atom lies at a depth of 0.0 Å for O and 1.2 Å for Ta", "note": "The lattice lengths are the unstrained crystal's, and the bare levels the strained film's.", "bare_work_function_eV": 3.31}, "fit": "4 cells of TaO₂(110) on 3 of Nb₅Te₄(110), with [1-1-1] along [1-1-1], in 80.8 Å² and 150 atoms; the film is strained by +3.3% and −2.1% in the plane and −1.2% along its normal", "values": {"work_of_separation_J_per_m2": 0.72, "shortest_distance_across_A": 2.16, "contact_potential_eV": -0.58}, "standard_errors": {}, "definitions": {"work_of_separation_J_per_m2": "The energy to part the interface into two relaxed slabs, with the film still strained.", "shortest_distance_across_A": "The shortest distance between an atom of the substrate and one of the film.", "contact_potential_eV": "The film's work function less the substrate's, on the bare faces that join."}, "search": ["the learned potential PET-MAD, with D3's dispersion, relaxed 32 placings, and has a work of separation of 0.77 J/m² for this one", "Nb₅Te₄ ends, before relaxing and in one cell of its face, in NbTe, Te at 0.9 Å, Nb at 2.0 Å, Nb at 2.5 Å", "TaO₂ ends, before relaxing and in one cell of its face, in O, Ta₂O₂ at 1.5 Å"], "other_endings": [], "bonding": "shortest distance across 2.16 Å (O–Nb, the film's atom first); contacts within 1.17 times their covalent radii and 0.7 Å of both atoms' shortest: O–Nb 2.5 per nm² at 2.16–2.37 Å, Ta–Nb 1.2 per nm² at 2.81 Å, Ta–Te 2.5 per nm² at 2.87–3.06 Å", "structure": {"cell_A": [[-1.842, 7.309, 0.0], [-11.054, 0.0, 0.0], [0.0, 0.0, 40.32]], "symbols": "Te Nb Te Nb Nb Nb Te Nb Te Te Nb Te Nb Nb Nb Te Nb Te Te Nb Te Nb Nb Nb Te Nb Te Te Nb Te Nb Nb Nb Te Nb Te Te Nb Te Nb Nb Nb Te Nb Te Te Nb Te Nb Nb Nb Te Nb Te O Ta Ta O O O O Ta Ta O O O O Ta Ta O O O O Ta Ta O O O O Ta Ta O O O O Ta Ta O O O O Ta Ta O O O O Ta Ta O O O O Ta Ta O O O O Ta Ta O O O O Ta Ta O O O O Ta Ta O O O O Ta Ta O O O O Ta Ta O O O O Ta Ta O O O O Ta Ta O O O", "substrate_atoms": 54, "positions_from_the_learned_potential_A": [[-5.53, 1.66, 6.57], [-5.53, 6.93, 7.27], [-3.69, 4.81, 7.34], [-3.69, 2.36, 8.69], [-5.53, 0.1, 9.22], [-5.53, 5.1, 9.55], [-5.53, 2.59, 10.85], [-3.68, 0.5, 11.36], [-3.68, 5.67, 11.64], [-3.68, 1.64, 13.89], [-3.68, 6.81, 14.17], [-5.51, 4.73, 14.69], [-5.56, 2.17, 15.97], [-9.19, 7.27, 16.35], [-3.63, 4.96, 16.9], [-3.7, 2.39, 18.07], [-5.29, 0.12, 18.47], [-5.33, 5.26, 19.09], [-1.84, 1.66, 6.57], [-1.84, 6.93, 7.27], [-11.05, 4.81, 7.34], [-11.05, 2.36, 8.69], [-1.84, 0.1, 9.22], [-1.84, 5.1, 9.55], [-1.84, 2.59, 10.85], [-11.05, 0.5, 11.36], [-11.05, 5.67, 11.64], [-11.05, 1.64, 13.89], [-11.05, 6.81, 14.17], [-1.86, 4.74, 14.65], [-1.87, 2.23, 15.92], [-5.46, 7.23, 16.3], [-11.3, 4.99, 16.9], [-11.1, 2.4, 18.06], [-1.93, 0.28, 18.52], [-1.92, 5.56, 19.2], [-9.21, 1.66, 6.57], [-9.21, 6.93, 7.27], [-7.37, 4.81, 7.34], [-7.37, 2.36, 8.69], [-9.21, 0.1, 9.22], [-9.21, 5.1, 9.55], [-9.21, 2.59, 10.85], [-7.37, 0.5, 11.36], [-7.37, 5.67, 11.64], [-7.37, 1.64, 13.89], [-7.37, 6.81, 14.17], [-9.21, 4.75, 14.86], [-9.16, 2.14, 15.98], [-1.91, 7.24, 16.34], [-7.16, 4.95, 16.94], [-7.3, 2.3, 18.36], [-9.33, 0.32, 18.57], [-9.27, 5.62, 18.63], [-6.87, 2.24, 33.75], [-8.93, 4.97, 32.21], [-8.01, 1.31, 32.53], [-9.25, 2.97, 32.64], [-10.92, 5.13, 32.67], [-6.86, 2.23, 31.06], [-8.95, 4.99, 30.35], [-6.87, 2.24, 28.95], [-10.09, 4.07, 28.86], [-11.27, 5.67, 28.98], [-8.91, 2.46, 29.0], [-8.94, 4.98, 27.46], [-6.87, 2.24, 26.91], [-9.06, 4.9, 25.43], [-7.81, 1.34, 25.41], [-9.13, 2.84, 25.49], [-11.06, 5.25, 25.54], [-6.84, 2.24, 23.87], [-8.96, 5.16, 23.49], [-6.8, 2.46, 21.94], [-10.11, 4.05, 22.12], [-11.29, 5.76, 22.0], [-8.87, 2.37, 21.9], [-8.87, 4.89, 21.02], [-9.17, 0.41, 33.75], [-11.24, 3.15, 32.21], [-12.15, 6.79, 32.53], [-0.5, 1.15, 32.64], [-2.17, 3.31, 32.67], [-9.16, 0.4, 31.06], [-11.25, 3.16, 30.35], [-9.17, 0.41, 28.95], [-1.34, 2.24, 28.86], [-2.52, 3.84, 28.98], [-0.16, 0.64, 29.0], [-11.24, 3.15, 27.46], [-9.17, 0.41, 26.91], [-11.13, 3.22, 25.43], [-12.2, 6.89, 25.49], [-0.51, 1.14, 25.52], [-2.17, 3.31, 25.48], [-9.16, 0.41, 24.3], [-11.28, 3.01, 23.46], [-9.22, 0.41, 21.39], [-1.44, 2.06, 21.95], [-2.55, 3.71, 22.02], [-11.1, 0.49, 22.02], [-11.26, 3.18, 20.92], [-2.26, 5.89, 33.75], [-2.48, 1.32, 32.21], [-3.4, 4.97, 32.53], [-4.64, 6.63, 32.64], [-4.47, 1.48, 32.67], [-2.25, 5.88, 31.06], [-2.5, 1.33, 30.35], [-2.26, 5.89, 28.95], [-3.65, 0.41, 28.86], [-4.83, 2.01, 28.98], [-4.31, 6.12, 29.0], [-2.49, 1.32, 27.46], [-2.26, 5.89, 26.91], [-2.59, 1.23, 25.45], [-3.47, 4.79, 25.43], [-4.52, 6.49, 25.45], [-4.57, 1.66, 25.5], [-2.22, 5.84, 24.09], [-2.5, 1.29, 23.48], [-2.34, 5.73, 22.08], [-3.69, 0.43, 21.93], [-4.8, 2.1, 21.79], [-4.25, 6.24, 22.14], [-2.24, 1.05, 20.51], [-4.56, 4.07, 33.75], [-6.63, 6.8, 32.21], [-5.7, 3.14, 32.53], [-6.94, 4.8, 32.64], [-8.61, 6.96, 32.67], [-4.56, 4.05, 31.06], [-6.65, 6.81, 30.35], [-4.57, 4.07, 28.95], [-7.79, 5.89, 28.86], [-7.13, 0.19, 28.98], [-6.61, 4.29, 29.0], [-6.64, 6.81, 27.46], [-4.57, 4.06, 26.91], [-6.53, 6.9, 25.48], [-5.76, 3.24, 25.41], [-6.94, 4.84, 25.45], [-8.63, 6.97, 25.54], [-4.56, 4.06, 23.9], [-6.73, 7.04, 23.52], [-4.62, 4.15, 21.9], [-7.76, 6.15, 22.05], [-7.32, 0.38, 21.89], [-6.69, 4.47, 22.14], [-6.99, 7.15, 20.55]], "relaxed_positions_A": [[-5.53, 1.66, 6.57], [-5.53, 6.93, 7.27], [-3.69, 4.81, 7.34], [-3.69, 2.36, 8.69], [-5.53, 0.1, 9.22], [-5.53, 5.1, 9.55], [-5.53, 2.59, 10.85], [-3.68, 0.5, 11.36], [-3.68, 5.67, 11.64], [-3.68, 1.64, 13.89], [-3.68, 6.81, 14.17], [-5.51, 4.75, 14.76], [-5.53, 2.19, 15.95], [-9.18, 7.31, 16.37], [-3.7, 5.08, 16.98], [-3.69, 2.47, 18.07], [-5.27, 0.2, 18.56], [-5.33, 5.33, 19.22], [-1.84, 1.66, 6.57], [-1.84, 6.93, 7.27], [-11.05, 4.81, 7.34], [-11.05, 2.36, 8.69], [-1.84, 0.1, 9.22], [-1.84, 5.1, 9.55], [-1.84, 2.59, 10.85], [-11.05, 0.5, 11.36], [-11.05, 5.67, 11.64], [-11.05, 1.64, 13.89], [-11.05, 6.81, 14.17], [-1.86, 4.77, 14.76], [-1.83, 2.24, 15.93], [-5.48, 7.29, 16.33], [-11.26, 5.02, 16.98], [-11.1, 2.45, 18.13], [-1.99, 0.34, 18.55], [-1.9, 5.67, 19.23], [-9.21, 1.66, 6.57], [-9.21, 6.93, 7.27], [-7.37, 4.81, 7.34], [-7.37, 2.36, 8.69], [-9.21, 0.1, 9.22], [-9.21, 5.1, 9.55], [-9.21, 2.59, 10.85], [-7.37, 0.5, 11.36], [-7.37, 5.67, 11.64], [-7.37, 1.64, 13.89], [-7.37, 6.81, 14.17], [-9.21, 4.78, 14.93], [-9.22, 2.16, 15.98], [-1.92, 7.28, 16.41], [-7.13, 5.06, 17.02], [-7.31, 2.38, 18.2], [-9.3, 0.4, 18.65], [-9.26, 5.72, 18.69], [-6.95, 2.34, 33.92], [-9.02, 5.07, 32.38], [-8.09, 1.41, 32.71], [-9.34, 3.07, 32.82], [-11.0, 5.23, 32.84], [-6.95, 2.33, 31.23], [-9.04, 5.09, 30.52], [-6.96, 2.34, 29.12], [-10.18, 4.16, 29.03], [-11.36, 5.77, 29.15], [-9.0, 2.56, 29.17], [-9.03, 5.08, 27.64], [-6.96, 2.34, 27.09], [-9.13, 5.01, 25.59], [-8.09, 1.3, 25.74], [-9.17, 2.99, 25.68], [-11.12, 5.4, 25.69], [-6.99, 2.28, 24.26], [-9.07, 5.14, 23.61], [-6.99, 2.43, 22.39], [-10.27, 4.24, 22.16], [-11.35, 5.84, 22.07], [-8.9, 2.42, 21.99], [-8.92, 4.93, 21.07], [-9.26, 0.51, 33.92], [-11.32, 3.25, 32.38], [-12.24, 6.89, 32.71], [-0.58, 1.25, 32.82], [-2.25, 3.41, 32.84], [-9.25, 0.5, 31.23], [-11.34, 3.26, 30.52], [-9.26, 0.51, 29.12], [-1.43, 2.34, 29.03], [-2.61, 3.94, 29.15], [-0.25, 0.74, 29.17], [-11.33, 3.25, 27.64], [-9.26, 0.51, 27.09], [-11.21, 3.34, 25.58], [-12.46, 6.87, 25.54], [-0.57, 1.26, 25.66], [-2.23, 3.45, 25.63], [-9.28, 0.49, 24.48], [-11.27, 3.19, 23.59], [-9.32, 0.48, 21.46], [-1.51, 2.16, 22.06], [-2.59, 3.81, 22.06], [-11.19, 0.66, 22.06], [-11.32, 3.22, 20.99], [-2.35, 5.99, 33.92], [-2.57, 1.42, 32.38], [-3.49, 5.06, 32.71], [-4.73, 6.73, 32.82], [-4.56, 1.58, 32.84], [-2.34, 5.98, 31.23], [-2.59, 1.43, 30.52], [-2.35, 5.99, 29.12], [-3.73, 0.51, 29.03], [-4.91, 2.11, 29.15], [-4.39, 6.22, 29.17], [-2.58, 1.42, 27.64], [-2.35, 5.99, 27.09], [-2.68, 1.36, 25.6], [-3.56, 4.9, 25.56], [-4.54, 6.65, 25.58], [-4.72, 1.7, 25.62], [-2.34, 5.94, 24.11], [-2.57, 1.48, 23.6], [-2.5, 5.86, 22.03], [-3.87, 0.54, 22.15], [-5.08, 2.25, 21.93], [-4.46, 6.38, 22.26], [-2.47, 1.2, 20.71], [-4.65, 4.16, 33.92], [-6.72, 6.9, 32.38], [-5.79, 3.24, 32.71], [-7.03, 4.9, 32.82], [-8.7, 7.06, 32.84], [-4.64, 4.15, 31.23], [-6.73, 6.91, 30.52], [-4.65, 4.17, 29.12], [-7.88, 5.99, 29.03], [-7.22, 0.29, 29.15], [-6.7, 4.39, 29.17], [-6.73, 6.91, 27.64], [-4.65, 4.16, 27.09], [-6.58, 6.99, 25.64], [-5.74, 3.42, 25.6], [-7.04, 4.9, 25.59], [-8.68, 7.1, 25.72], [-4.65, 4.14, 24.02], [-6.9, 7.04, 23.68], [-4.58, 4.34, 22.01], [-7.82, 6.15, 22.18], [-7.36, 0.41, 22.07], [-6.73, 4.39, 22.26], [-7.0, 7.19, 20.7]], "largest_force_eV_per_A": 0.076}, "run_times": ["structure search with the learned potential PET-MAD and D3 (150 atoms): 402 s on 16 vCPUs (AMD EPYC).", "r²SCAN+rVV10 relaxation of a slab in our DFT code, 4 runs (54 to 150 atoms): 92 to 749 s each on 16 vCPUs (AMD EPYC, Intel Xeon).", "r²SCAN+rVV10 single point of a slab in our DFT code, 3 runs (54 to 150 atoms): 83 to 242 s each on 16 vCPUs (AMD EPYC, Intel Xeon)."]}